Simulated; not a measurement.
{"material": "amorphous In₄₄Zn₃₉Sn₁₇ oxide", "family": "amorphous oxide semiconductors", "design": {"base": "In", "second": "Zn", "second_percent": 39, "third": "Sn", "third_percent": 17, "fourth": null, "fourth_percent": 0}, "nominal_atomic_percent": {"In": 18.41, "O": 58.16, "Sn": 7.11, "Zn": 16.32}, "method": "The learned potential PET-MAD-S 1.6 cooled 6 melts of about 98 atoms (starting temperature 3000 to 3200 K) at 66 to 210 K/ps, with its pressure corrected to DFT's, to 45% of their starting temperature, and then to 300 K in a few ps. r²SCAN+rVV10 then relaxed each glass's atoms and volume at 0 K. Springs kept the hot anions from pairing. So fast a quench leaves more disorder than a real glass has, and the composition may really crystallise or unmix. VASP then calculated the cells in r²SCAN+rVV10 at one k-point, without spin. A cell counts as relaxed if no force is over 0.15 eV/Å. A learned potential proposes how the ions follow a strain or a field, and directions in which it slides are pinned. That can leave one cell's modulus a fifth too high. The moduli are Voigt's averages, an upper bound. Neighbours are counted within 1.32 times the cation's usual distance to its three nearest anions, and their means are over the cations. The mean bond length averages each kind of bond's median. The formation energy is from the elements' crystals and molecules, whose runs had their own cutoff and k-meshes, with no correction. The electrons' responses are plain r²SCAN's. ε∞ is from our DFT code, by perturbation theory on a 3×3×3 mesh, with the cells as VASP had relaxed them. The ions' part of κ is VASP's, with Born charges from a finite field at one k-point. The spectrum is VASP's, of independent electrons on a 3×3×3 mesh, with the empty bands raised by HSE06's shift. Tauc's line is fitted where α is 30,000 to 200,000 per cm, and no gap is given where it ends well below the cells' lowest transitions. The index is at 633 nm, from our DFT code's ε∞, with that spectrum's dispersion.", "check_against_measurements": {"summary": "Against measurements on dense films and bulk glasses of oxides and oxynitrides, this method's mean error, and its root-mean-square error in a change, were: density 1% low and 5% (45 cases); Young's modulus 18% low and 21% (29 cases); index 1% high and 3% (34 cases); dielectric constant κ 3% low and 37% (76 cases); Tauc gap 13% low and 23% (31 cases, and 1 with no value). Over amorphous materials of all sorts, they were 1% high and 2% for 50 bond lengths, and 1% high and 13% for 53 coordination numbers. No formation energy or thermal conductivity was compared. Those cases had ε∞ from VASP's finite field at one k-point, so the index and κ with our DFT code's ε∞ haven't been compared with measurements.", "properties": {"density": {"bar": "met", "least_change_taken_as_resolved": "12%"}, "Young's modulus": {"bar": "missed, with an error in a change of 21% (23% among films), against a bar of 11% and 64% for predicting no change", "least_change_taken_as_resolved": "26%"}, "refractive index": {"bar": "missed, with an error in a change of 4.1% among films, against a bar of 3.5% and 19% for predicting no change", "least_change_taken_as_resolved": "7%"}, "dielectric constant κ": {"bar": "missed, with an error in a change of 37% (45% among films), against a bar of 15% and 90% for predicting no change", "least_change_taken_as_resolved": "57%"}, "mean bond length": {"bar": "missed, with an error in a change of 2.7% among films, against a bar of 2% and 22% for predicting no change", "least_change_taken_as_resolved": "4%"}, "mean coordination number": {"bar": "missed, with an error in a change of 13% (15% among films), against a bar of 10% and 69% for predicting no change", "least_change_taken_as_resolved": "17%"}}}, "density_g_per_cm3": {"mean": 6.416, "standard_error": 0.037, "cells": 6}, "youngs_modulus_gpa": {"mean": 107.719, "standard_error": 7.309, "cells": 6}, "refractive_index": {"mean": 2.173, "standard_error": 0.008, "cells": 4}, "static_dielectric_constant": {"mean": 14.528, "standard_error": 0.608, "cells": 4}, "mean_coordination": {"mean": 5.122, "standard_error": 0.034, "cells": 6}, "mean_bond_length_angstrom": {"mean": 2.089, "standard_error": 0.004, "cells": 6}, "formation_energy_ev_per_atom": {"mean": -1.705, "standard_error": 0.008, "cells": 6}, "reuss_lower_bound_on_youngs_modulus_gpa": 94.885, "neighbours": {"In": {"O": {"number": 5.565, "median_distance_angstrom": 2.158}}, "O": {"In": {"number": 1.757, "median_distance_angstrom": 2.158}, "Sn": {"number": 0.699, "median_distance_angstrom": 2.058}, "Zn": {"number": 1.228, "median_distance_angstrom": 2.008}}, "Sn": {"O": {"number": 5.69, "median_distance_angstrom": 2.058}}, "Zn": {"O": {"number": 4.375, "median_distance_angstrom": 2.008}}}, "notes_on_the_results": {"remarks": ["2 of the 6 melts showed Bragg peaks at first, and ended amorphous only when cooled again, faster.", "HSE06's highest filled and lowest empty levels at Γ, which may be a defect's, lie 1.80, 2.27, 2.30, 2.13 eV apart in the cells. It puts the six levels on each side of the gap 1.17 eV further apart, on average, than r²SCAN does.", "No Tauc gap is given, since the fitted line ends below the cells' lowest transitions.", "The cells' own indices are 2.197, 2.159, 2.170, 2.167, and those cells' mean density is 6.422 g/cm³.", "These cells' mean spectrum absorbs at the index's wavelength (α is about 2,000 cm⁻¹), so that figure is the real part."]}, "run_times": ["r²SCAN response to a field in our DFT code, 4 runs (98 atoms): 27 to 37 s each on one H100."]}